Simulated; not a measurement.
{"material": "amorphous SiO₂/largely crystalline HfO₂ with an oxide layer of 50% Ge and 50% La", "family": "dipole layers between amorphous silica and largely crystalline hafnia", "design": {"dopant": "Ge", "codopant": "La", "share": 50}, "added_cations_1e14_per_cm2": {"Ge": 3.63, "La": 3.63}, "method": "Learned potentials made this structure. NEP89 quenched the two films, and PET-MAD relaxed them, and then, with every mass set to 25 u, melted the middle of the stack at 5000 K, held it at 3200 K for 4.5 ps, cooled it to 1400 K in 9 ps and then to 100 K, and relaxed it. r²SCAN at 500 eV (PAW, Γ point, dipole correction) then relaxed it for up to 12 steps, towards 0.12 eV/Å. Atoms tagged 0 stayed where the potentials put them, and those tagged 2 moved as one body. The undoped stacks' and crystalline oxides' values were calculated beforehand in the DFT code, with the same PAW files. A threshold shift is the vacuum step of a blank, which is the same stack with a layer of HfO₂, less this stack's.", "check_against_measurements": "This method missed its check: for six elements, differences between mean shifts were 0.32 V off, where 0.25 was allowed and predicting no change gives 0.44. That supports a large change's direction, and not its size. The other quantities are unchecked. No measured shift was compared for Ge.", "limits": "There is no silicon channel, gate metal or fixed charge, and the layer was put at the interface by hand. The potentials have no explicit long-range electrostatics. PET-MAD's energies favour large dipoles more than r²SCAN's do, so it probably exaggerates differences between layers. The slab's free faces can set its gap. The melt's height is fixed by an assumed volume for each oxide, which the added thickness mostly repeats.", "note": "This is one small glass. Its step scatters from glass to glass by 0.6 to 1.2 V, depending on the layer, so only the mean of many is a prediction. A state's shares are as the DFT code divides it among the atoms, and another division would give other shares.", "zero_of_the_shifts": "The blank only adds HfO₂ to HfO₂, which should shift nothing, yet its vacuum step lies 0.26 ± 0.05 V from that of the stack with no layer, for an unknown cause. So the zero of these shifts is unsure by about that much, and those from the blank were mostly more negative than the measured ones.", "threshold_shift_of_all_cells_V": {"mean": -0.325, "standard_error": 0.071, "cells": 128, "mean_from_the_stack_with_no_layer": -0.06}, "r2SCAN": {"vacuum_step_hafnia_less_silica_eV": -1.778, "slab_gap_eV": 3.494, "highest_filled_state_shares": {"Si": 0.01, "O": 0.94, "Hf": 0.02, "Ge": 0.0, "La": 0.02}, "lowest_empty_state_shares": {"Si": 0.0, "O": 0.47, "Hf": 0.37, "Ge": 0.14, "La": 0.02}, "threshold_shift_V": 0.36, "largest_force_left_eV_per_angstrom": 0.086, "dopants": {"Ge": {"effective_coordination_number": 4.37, "oxygen_bond_angstrom": 1.798, "share_of_its_oxygens_on_Si": 0.25, "share_of_its_oxygens_on_Hf": 0.62}, "La": {"effective_coordination_number": 5.51, "oxygen_bond_angstrom": 2.439, "share_of_its_oxygens_on_Si": 0.52, "share_of_its_oxygens_on_Hf": 0.62}}, "Si_O_Si_bridges": 40, "oxygens_on_one_Si": 16, "O_O_bonds": 0}, "structure_from_the_learned_potentials": {"cell_angstrom": [10.5, 10.5, 29.0], "elements": "Si O O Si Si Si Si O O Si Si O Si O O O O O O Si O O Si O O O O Si O Si O Si O O O O O O Si O O O Si O Si O Si Si O Si O Si Si O O Si O O O O O O O Si O Si O O O O O O O O O Hf Hf Hf O O O Hf O Hf O Hf O Hf Hf Hf O O O Hf O O Hf Hf O O Hf Hf O O O Hf O O Hf O O Hf O O O O O Hf Hf O O Hf O O Hf O O Hf Hf O O O O O O O O O O O Hf O O O O Ge O La O Ge O O O O O Ge O La O O La O La O O Ge", "tags": "0001100000110101011101100110010111110111010011111000110111100100101010101212122222122221221121121121212111221112112121221122122221112112112111221111111111111111111111", "positions_angstrom": [[0.76, 0.581, 5.769], [4.452, 4.374, 7.935], [8.65, 3.185, 6.658], [0.878, 5.36, 12.487], [9.89, 5.208, 10.181], [4.683, 7.5, 6.468], [5.706, 1.906, 5.862], [0.191, 9.733, 6.476], [2.17, 0.05, 5.116], [8.631, 1.666, 6.069], [6.222, 7.535, 10.524], [4.627, 7.507, 10.257], [9.533, 9.768, 7.618], [10.317, 2.632, 15.068], [4.379, 6.017, 5.856], [0.682, 4.604, 11.033], [1.183, 1.844, 6.694], [3.766, 1.156, 9.596], [8.654, 5.25, 11.205], [3.658, 0.075, 15.126], [5.341, 3.475, 5.597], [5.91, 10.257, 9.052], [7.742, 5.748, 12.48], [3.704, 10.429, 7.372], [3.813, 7.754, 7.824], [5.819, 1.29, 11.153], [10.26, 6.745, 9.71], [9.352, 4.511, 7.262], [2.787, 3.875, 5.958], [2.577, 6.271, 14.516], [4.206, 8.718, 5.478], [9.11, 1.491, 15.211], [10.26, 10.029, 9.022], [8.601, 6.545, 13.615], [7.209, 4.486, 13.352], [4.474, 9.402, 14.388], [7.197, 1.58, 5.319], [6.562, 9.015, 11.133], [3.336, 4.202, 9.102], [6.524, 6.541, 11.758], [8.646, 0.603, 7.311], [2.493, 5.453, 15.955], [1.56, 3.396, 6.906], [2.054, 3.38, 8.451], [3.33, 7.282, 9.331], [0.635, 6.942, 12.115], [0.581, 7.76, 10.691], [4.292, 1.95, 10.918], [2.031, 8.071, 9.983], [7.62, 7.162, 7.617], [9.89, 1.242, 5.076], [4.726, 0.668, 8.402], [6.646, 0.009, 10.49], [3.53, 1.902, 12.314], [8.622, 8.436, 7.614], [9.833, 10.492, 10.527], [7.062, 7.061, 9.178], [4.096, 3.515, 10.375], [7.88, 2.543, 14.993], [9.582, 4.357, 8.858], [0.354, 4.46, 6.627], [10.235, 9.043, 11.282], [4.675, 0.869, 5.142], [4.265, 4.461, 6.311], [0.162, 1.146, 11.204], [3.661, 10.243, 5.746], [2.876, 5.724, 9.428], [8.454, 5.859, 7.033], [4.284, 7.602, 16.82], [5.608, 1.663, 7.478], [8.228, 0.331, 10.491], [6.298, 7.531, 6.73], [5.016, 4.5, 15.968], [6.605, 1.539, 23.922], [7.838, 1.758, 19.285], [5.167, 1.538, 22.396], [10.13, 8.478, 18.241], [10.423, 5.033, 22.392], [6.28, 10.286, 22.109], [9.05, 5.032, 23.86], [3.754, 6.793, 21.917], [10.417, 1.537, 22.393], [9.508, 0.329, 14.169], [5.165, 8.539, 22.402], [3.752, 10.291, 21.914], [7.753, 10.286, 23.494], [9.012, 3.277, 21.909], [4.011, 5.183, 17.442], [7.755, 6.785, 23.494], [7.756, 3.282, 23.492], [2.757, 1.599, 19.694], [5.234, 3.617, 18.411], [3.794, 8.543, 23.874], [1.351, 3.581, 16.186], [7.955, 4.728, 19.198], [9.006, 6.787, 21.91], [1.912, 10.336, 20.142], [6.852, 10.382, 19.794], [1.353, 8.538, 23.921], [0.907, 6.764, 18.404], [2.503, 6.787, 23.499], [9.801, 5.229, 18.443], [6.288, 3.286, 22.101], [2.554, 5.002, 20.247], [8.687, 9.836, 19.029], [1.57, 3.354, 19.83], [1.039, 3.285, 22.101], [6.611, 5.033, 23.922], [9.655, 1.287, 18.611], [3.241, 10.08, 16.692], [6.611, 7.89, 15.3], [2.504, 3.285, 23.495], [0.815, 10.296, 18.41], [1.638, 1.655, 16.917], [1.032, 6.787, 22.108], [8.941, 7.033, 19.131], [1.03, 10.288, 22.108], [7.189, 6.596, 20.012], [2.5, 10.288, 23.498], [9.046, 8.537, 23.864], [5.581, 9.926, 18.281], [8.794, 4.401, 14.837], [3.796, 1.538, 23.87], [3.761, 3.284, 21.913], [6.557, 3.356, 19.809], [6.28, 6.788, 22.11], [1.359, 5.035, 23.921], [10.417, 8.538, 22.394], [5.172, 5.035, 22.397], [3.214, 8.913, 19.443], [10.397, 4.602, 13.497], [0.675, 8.557, 20.316], [9.002, 10.288, 21.907], [5.825, 5.152, 20.43], [4.561, 1.378, 15.367], [6.606, 8.536, 23.924], [2.485, 3.127, 14.658], [0.066, 4.882, 20.278], [1.353, 1.541, 23.923], [0.312, 1.459, 20.349], [2.189, 6.903, 19.987], [4.161, 6.645, 14.258], [3.799, 5.036, 23.866], [9.046, 1.532, 23.867], [5.978, 8.423, 20.246], [1.484, 10.475, 16.515], [5.58, 1.473, 20.264], [10.007, 8.408, 14.248], [10.22, 4.874, 16.42], [4.767, 8.273, 18.53], [0.436, 9.125, 16.352], [2.083, 0.188, 14.626], [4.011, 6.661, 18.988], [2.362, 5.326, 13.151], [1.548, 7.468, 14.539], [7.424, 7.012, 16.59], [8.949, 7.848, 16.623], [1.189, 1.915, 13.082], [6.458, 7.125, 18.122], [9.178, 0.96, 16.736], [4.88, 3.383, 14.111], [2.604, 3.779, 17.905], [4.17, 1.629, 17.844], [0.011, 3.195, 18.391], [7.702, 5.351, 16.267], [4.884, 7.915, 15.188]]}, "structure_after_r2SCAN": {"cell_angstrom": [10.5, 10.5, 29.0], "elements": "Si O O Si Si Si Si O O Si Si O Si O O O O O O Si O O Si O O O O Si O Si O Si O O O O O O Si O O O Si O Si O Si Si O Si O Si Si O O Si O O O O O O O Si O Si O O O O O O O O O Hf Hf Hf O O O Hf O Hf O Hf O Hf Hf Hf O O O Hf O O Hf Hf O O Hf Hf O O O Hf O O Hf O O Hf O O O O O Hf Hf O O Hf O O Hf O O Hf Hf O O O O O O O O O O O Hf O O O O Ge O La O Ge O O O O O Ge O La O O La O La O O Ge", "tags": "0001100000110101011101100110010111110111010011111000110111100100101010101212122222122221221121121121212111221112112121221122122221112112112111221111111111111111111111", "positions_angstrom": [[0.76, 0.581, 5.769], [4.452, 4.374, 7.935], [8.65, 3.185, 6.658], [1.002, 5.293, 12.405], [9.957, 5.203, 10.154], [4.683, 7.5, 6.468], [5.706, 1.906, 5.862], [0.191, 9.733, 6.476], [2.17, 0.05, 5.116], [8.631, 1.666, 6.069], [6.276, 7.522, 10.535], [4.682, 7.463, 10.269], [9.533, 9.768, 7.618], [10.495, 2.524, 14.984], [4.379, 6.017, 5.856], [0.771, 4.58, 10.944], [1.183, 1.844, 6.694], [3.772, 1.145, 9.598], [8.739, 5.232, 11.19], [3.85, -0.073, 14.987], [5.341, 3.475, 5.597], [5.913, 10.241, 9.032], [7.833, 5.693, 12.469], [3.704, 10.429, 7.372], [3.813, 7.754, 7.824], [5.906, 1.32, 11.07], [10.326, 6.738, 9.679], [9.352, 4.511, 7.262], [2.787, 3.875, 5.958], [2.743, 6.144, 14.418], [4.206, 8.718, 5.478], [9.287, 1.384, 15.093], [10.296, 9.988, 9.005], [8.743, 6.403, 13.626], [7.305, 4.402, 13.294], [4.668, 9.256, 14.246], [7.197, 1.58, 5.319], [6.605, 9.017, 11.113], [3.336, 4.203, 9.097], [6.641, 6.559, 11.784], [8.646, 0.603, 7.311], [2.689, 5.32, 15.853], [1.56, 3.396, 6.906], [2.054, 3.38, 8.451], [3.382, 7.273, 9.338], [0.734, 6.886, 12.072], [0.652, 7.736, 10.664], [4.369, 1.951, 10.872], [2.098, 8.087, 9.986], [7.62, 7.162, 7.617], [9.89, 1.242, 5.076], [4.726, 0.668, 8.402], [6.699, -0.003, 10.442], [3.658, 1.844, 12.284], [8.622, 8.436, 7.614], [9.885, 10.45, 10.509], [7.095, 7.046, 9.183], [4.119, 3.508, 10.357], [8.057, 2.436, 14.875], [9.582, 4.357, 8.858], [0.354, 4.46, 6.627], [10.286, 8.998, 11.271], [4.675, 0.869, 5.142], [4.265, 4.461, 6.311], [0.247, 1.098, 11.145], [3.661, 10.243, 5.746], [2.895, 5.725, 9.437], [8.454, 5.859, 7.033], [4.465, 7.466, 16.688], [5.608, 1.663, 7.478], [8.284, 0.3, 10.463], [6.298, 7.531, 6.73], [5.243, 4.409, 15.85], [6.84, 1.375, 23.788], [8.051, 1.608, 19.167], [5.402, 1.374, 22.262], [10.32, 8.335, 18.106], [10.657, 4.869, 22.258], [6.514, 10.123, 21.975], [9.285, 4.868, 23.726], [3.988, 6.629, 21.782], [10.652, 1.373, 22.259], [9.697, 0.232, 14.047], [5.4, 8.375, 22.267], [3.986, 10.127, 21.779], [7.987, 10.122, 23.36], [9.246, 3.114, 21.774], [4.22, 5.034, 17.325], [7.99, 6.622, 23.36], [7.991, 3.119, 23.358], [2.967, 1.429, 19.564], [5.461, 3.455, 18.264], [4.029, 8.379, 23.74], [1.546, 3.448, 16.097], [8.159, 4.574, 19.104], [9.24, 6.624, 21.775], [2.114, 10.175, 20.0], [7.058, 10.223, 19.653], [1.588, 8.374, 23.787], [1.096, 6.616, 18.271], [2.737, 6.624, 23.364], [9.981, 5.083, 18.313], [6.523, 3.122, 21.966], [2.769, 4.839, 20.124], [8.9, 9.698, 18.901], [1.793, 3.196, 19.684], [1.274, 3.121, 21.967], [6.846, 4.87, 23.787], [9.861, 1.143, 18.48], [3.444, 9.923, 16.552], [6.78, 7.725, 15.172], [2.739, 3.121, 23.361], [1.02, 10.141, 18.289], [1.848, 1.507, 16.796], [1.266, 6.623, 21.974], [9.123, 6.887, 18.992], [1.264, 10.125, 21.973], [7.38, 6.435, 19.874], [2.735, 10.125, 23.364], [9.281, 8.374, 23.73], [5.784, 9.765, 18.147], [8.971, 4.303, 14.755], [4.03, 1.374, 23.736], [3.995, 3.12, 21.778], [6.759, 3.198, 19.676], [6.515, 6.624, 21.976], [1.594, 4.871, 23.787], [10.651, 8.374, 22.26], [5.406, 4.871, 22.263], [3.411, 8.754, 19.3], [10.543, 4.495, 13.406], [0.88, 8.397, 20.197], [9.237, 10.124, 21.773], [6.018, 4.988, 20.297], [4.753, 1.228, 15.234], [6.841, 8.373, 23.79], [2.666, 3.015, 14.574], [0.285, 4.737, 20.144], [1.588, 1.377, 23.788], [0.524, 1.309, 20.22], [2.369, 6.73, 19.847], [4.324, 6.502, 14.122], [4.034, 4.872, 23.732], [9.28, 1.368, 23.732], [6.196, 8.28, 20.14], [1.69, 10.335, 16.377], [5.796, 1.314, 20.128], [10.175, 8.312, 14.143], [10.423, 4.76, 16.305], [4.953, 8.119, 18.384], [0.609, 9.011, 16.228], [2.274, 0.054, 14.501], [4.21, 6.503, 18.867], [2.489, 5.224, 13.044], [1.727, 7.347, 14.458], [7.604, 6.888, 16.475], [9.105, 7.761, 16.508], [1.327, 1.827, 13.003], [6.632, 6.993, 18.003], [9.34, 0.852, 16.619], [5.072, 3.265, 14.006], [2.825, 3.618, 17.792], [4.388, 1.474, 17.704], [0.231, 3.051, 18.253], [7.927, 5.219, 16.248], [5.056, 7.764, 15.052]]}, "run_times": ["melt and quench of 2 cells with the learned potential PET-MAD, 64 runs (166 atoms): 2,904 to 7,029 s each on 4 vCPUs (AMD EPYC, Intel Xeon).", "r²SCAN relaxation, 128 runs (166 atoms): 100 to 1,535 s each on 16 vCPUs (AMD EPYC, Intel Xeon).", "HSE06 single point, 4 runs (166 atoms): 404 to 807 s each on 16 vCPUs (AMD EPYC, Intel Xeon)."]}